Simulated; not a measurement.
{"material": "amorphous Zr₀.₉Zn₀.₁O₁.₃₈N₀.₃₅ on Si", "family": "amorphous insulators on silicon, germanium and other cubic channels", "design": {"channel": "Si", "host": "Zr", "guest": "Zn", "share": 0.1, "nitrogen": 0.2}, "what": "one periodic stack of amorphous Zr₀.₉Zn₀.₁O₁.₃₈N₀.₃₅ and Si(001), with two interfaces", "formula": "Zn4Zr38N18O69Si88", "method": "A stack is periodic, with two abrupt interfaces on Si(001), and has no native oxide, interlayer, hydrogen or fixed charge. The insulator has just enough extra anions to take the electrons of the faces' cut bonds. The insulator was melted and quenched between the faces by the learned potential PET-MAD, with every mass set to 25 u, under restraints that keep the channel whole, its back bonds free of anions, the anions apart and the film unpolarised. Then r²SCAN relaxed it for up to about eight steps at one k-point, with the channel's inner planes held, and lined up the two sides by the potentials at their atoms. The insulator's edges are medians over 6 cells of the glass alone, which PET-MAD quenched and r²SCAN relaxed. They are from PBE0 with 1/ε∞ of exact exchange, in one snapshot of PET-MAD's zero-point and 300 K vibrations. The channel's edges are HSE06's at r²SCAN's lattice, with the valence edge raised as spin–orbit coupling raises r²SCAN's. The code is our DFT code, but for the channel's lattice and spin–orbit shift and the glass's ε∞, which are VASP's.", "check_against_measurements": {"summary": "This method failed its check, against internal photoemission from one group on 12 channels and photoemission from seven groups on silicon. Between channels, a change in the insulator's conduction edge over the channel's valence edge was 0.68 eV off (root mean square), where 0.5 was allowed and predicting no change gives 0.70. A change of insulator was 0.69 eV off for electrons, against 0.64, and 0.87 for holes, against 0.92. Without silica, both were about twice as far off as predicting no change. Against internal photoemission, the conduction edges of insulators other than silica lay 0.5 eV too low on silicon, on average, and 0.5 eV too high on germanium. Barriers for holes were 0.7 eV too high on average, and Al₂O₃'s and HfO₂'s on silicon 0.9 to 2.3 eV too high. Nine of the alloy channels weren't compared, SiGe among them. The channel's gap, which the barrier for electrons subtracts, is unchecked, as are the density, the permittivity and the bonds.", "properties": {}}, "caveats": ["The potential feels no long-range field, and it sets where the ions near the interface end up, and so the interface's dipole. Melting eight pairs again in r²SCAN moved their mean barriers by up to 0.7 eV, and the standard errors leave that out.", "A stack has a gap if r²SCAN gives it over 0.3 eV at its one k-point. The others are averaged in, and the mean is unsound if they are the majority.", "By our own rule, a cell is partly crystallised if its cations' strongest Bragg peak is over half a perfect crystal's. Glassy ones have 0.15 to 0.4 of it, and some lie between.", "The hybrid's gaps of these glasses can miss those of real films by about 2 eV either way. Silica's is 9.9 eV against a measured 8.9 (Afanas'ev and Stesmans, 2000)."], "why_null": "On silicon, melts by this potential put the conduction edges of Al₂O₃, AlN and ZrO₂ 0.9 to 1.7 eV below those from internal photoemission, so such melts' barriers are left null where the cations are mostly Al or mostly Zr.", "against_photoemission": "This very pair wasn't compared. In the check's ZrO₂ on Si, the insulator's conduction edge over the channel's valence edge is 0.57 eV below the median of 3 series of measurements (whose values span 1.0 eV), and the barrier for holes is 0.30 eV above the median of 3 series of measurements (whose values span 0.6 eV). Nitrogen moves the valence edge, and this design may miss by another amount.", "this_stack": {"electron_barrier_ev": null, "hole_barrier_ev": null, "r2scan_gap_at_one_k_point_ev": 1.054}, "mean_of_all_stacks": {"electron_barrier_ev": null, "hole_barrier_ev": null, "percent_with_a_gap": 100.0}, "partly_crystallised": false, "strongest_bragg_peak_of_the_cations": 0.283, "mean_atom_of_the_channel_faces": {"bonds_to_insulator_anions": 2.062, "bonds_to_insulator_cations": 0.0, "bonds_along_the_face": 0.0, "share_with_under_four_bonds": 0.0}, "largest_force_left_ev_angstrom": 0.504, "quench_ps": 13.8, "structure_from_learned_potential": {"lattice_angstrom": [[10.88, 0.0, 0.0], [0.0, 10.88, 0.0], [0.0, 0.0, 30.289]], "sites_fractional": [["Si", 0.0253, 0.0209, 0.4475], ["Si", 0.2322, 0.2334, 0.4506], ["Si", 0.9662, 0.4909, 0.4468], ["Si", 0.2746, 0.7688, 0.4444], ["Si", 0.4599, 0.9948, 0.4558], ["Si", 0.7733, 0.2698, 0.4538], ["Si", 0.5274, 0.5252, 0.4443], ["Si", 0.7294, 0.7359, 0.4466], ["Si", 0.1238, 0.3819, 0.4076], ["Si", 0.3697, 0.1294, 0.4038], ["Si", 0.1267, 0.8761, 0.403], ["Si", 0.3809, 0.6276, 0.401], ["Si", 0.6295, 0.3693, 0.4057], ["Si", 0.8775, 0.1297, 0.4059], ["Si", 0.6198, 0.8914, 0.41], ["Si", 0.8692, 0.6308, 0.4006], ["Si", 0.0029, 0.2536, 0.3604], ["Si", 0.2505, 0.0015, 0.3583], ["Si", 0.0014, 0.752, 0.3586], ["Si", 0.2494, 0.5005, 0.36], ["Si", 0.5007, 0.2503, 0.3602], ["Si", 0.75, 0.0039, 0.3617], ["Si", 0.5063, 0.759, 0.3597], ["Si", 0.7478, 0.497, 0.3585], ["Si", 0.125, 0.125, 0.3143], ["Si", 0.375, 0.375, 0.3143], ["Si", 0.125, 0.625, 0.3143], ["Si", 0.375, 0.875, 0.3143], ["Si", 0.625, 0.125, 0.3143], ["Si", 0.875, 0.375, 0.3143], ["Si", 0.625, 0.625, 0.3143], ["Si", 0.875, 0.875, 0.3143], ["Si", 0.0, 0.0, 0.2694], ["Si", 0.25, 0.25, 0.2694], ["Si", 0.0, 0.5, 0.2694], ["Si", 0.25, 0.75, 0.2694], ["Si", 0.5, 0.0, 0.2694], ["Si", 0.75, 0.25, 0.2694], ["Si", 0.5, 0.5, 0.2694], ["Si", 0.75, 0.75, 0.2694], ["Si", 0.125, 0.375, 0.2245], ["Si", 0.375, 0.125, 0.2245], ["Si", 0.125, 0.875, 0.2245], ["Si", 0.375, 0.625, 0.2245], ["Si", 0.625, 0.375, 0.2245], ["Si", 0.875, 0.125, 0.2245], ["Si", 0.625, 0.875, 0.2245], ["Si", 0.875, 0.625, 0.2245], ["Si", 0.0, 0.25, 0.1796], ["Si", 0.25, 0.0, 0.1796], ["Si", 0.0, 0.75, 0.1796], ["Si", 0.25, 0.5, 0.1796], ["Si", 0.5, 0.25, 0.1796], ["Si", 0.75, 0.0, 0.1796], ["Si", 0.5, 0.75, 0.1796], ["Si", 0.75, 0.5, 0.1796], ["Si", 0.125, 0.125, 0.1347], ["Si", 0.375, 0.375, 0.1347], ["Si", 0.125, 0.625, 0.1347], ["Si", 0.375, 0.875, 0.1347], ["Si", 0.625, 0.125, 0.1347], ["Si", 0.875, 0.375, 0.1347], ["Si", 0.625, 0.625, 0.1347], ["Si", 0.875, 0.875, 0.1347], ["Si", 0.9962, 0.9992, 0.0887], ["Si", 0.2467, 0.2535, 0.0896], ["Si", 0.9947, 0.5022, 0.0882], ["Si", 0.2479, 0.7574, 0.092], ["Si", 0.4974, 0.0072, 0.0861], ["Si", 0.7475, 0.2535, 0.0868], ["Si", 0.5056, 0.4954, 0.0921], ["Si", 0.7508, 0.7588, 0.0855], ["Si", 0.1155, 0.3717, 0.0438], ["Si", 0.379, 0.1492, 0.0416], ["Si", 0.1301, 0.8809, 0.0441], ["Si", 0.3795, 0.6283, 0.054], ["Si", 0.6176, 0.3793, 0.0411], ["Si", 0.8777, 0.1289, 0.042], ["Si", 0.6254, 0.8891, 0.0375], ["Si", 0.8808, 0.632, 0.0395], ["Si", 0.0119, 0.2331, 0.9927], ["Si", 0.2245, 0.0449, 0.0026], ["Si", 0.0589, 0.7138, 0.9992], ["Si", 0.2561, 0.5048, 0.0113], ["Si", 0.457, 0.3092, 0.9831], ["Si", 0.7588, 0.0203, 0.9887], ["Si", 0.5055, 0.7299, 0.0042], ["Si", 0.7255, 0.5295, 0.9981], ["N", 0.6393, 0.3732, 0.6553], ["Zr", 0.7896, 0.5239, 0.7289], ["Zr", 0.4423, 0.4893, 0.5549], ["O", 0.2196, 0.7015, 0.4879], ["Zr", 0.1319, 0.6334, 0.5391], ["Zr", 0.6538, 0.044, 0.8859], ["O", 0.0317, 0.1061, 0.7069], ["N", 0.0753, 0.4695, 0.5718], ["O", 0.8044, 0.0887, 0.7863], ["Zn", 0.4346, 0.2796, 0.7846], ["Zr", 0.3198, 0.5995, 0.8352], ["O", 0.5965, 0.2225, 0.778], ["O", 0.8449, 0.9317, 0.9584], ["O", 0.4592, 0.0605, 0.5046], ["N", 0.274, 0.76, 0.8661], ["N", 0.0572, 0.9247, 0.877], ["O", 0.0953, 0.1876, 0.8684], ["O", 0.6279, 0.6302, 0.4582], ["O", 0.5465, 0.8911, 0.8934], ["Zr", 0.8974, 0.8209, 0.9088], ["Zr", 0.6086, 0.0603, 0.7476], ["O", 0.5358, 0.1697, 0.8674], ["Zr", 0.323, 0.7873, 0.7453], ["Zr", 0.8953, 0.8524, 0.5372], ["O", 0.4435, 0.4443, 0.8111], ["O", 0.7123, 0.8874, 0.7409], ["N", 0.046, 0.0237, 0.7901], ["O", 0.7811, 0.4761, 0.9523], ["Zr", 0.1927, 0.0541, 0.7487], ["O", 0.1567, 0.4353, 0.7516], ["Zr", 0.0936, 0.8387, 0.655], ["O", 0.3421, 0.8306, 0.6262], ["O", 0.1842, 0.6856, 0.7777], ["N", 0.2715, 0.2202, 0.7709], ["Zr", 0.7782, 0.3073, 0.8062], ["N", 0.6634, 0.3905, 0.8601], ["Zr", 0.4967, 0.2601, 0.6447], ["O", 0.2843, 0.9802, 0.9581], ["O", 0.7199, 0.6406, 0.6729], ["O", 0.5042, 0.1247, 0.6931], ["Zr", 0.3598, 0.1615, 0.5493], ["O", 0.9736, 0.341, 0.8142], ["O", 0.834, 0.5884, 0.5758], ["O", 0.6501, 0.7143, 0.8438], ["Zn", 0.213, 0.3538, 0.5915], ["N", 0.213, 0.8953, 0.7022], ["O", 0.5789, 0.9597, 0.809], ["Zr", 0.772, 0.1872, 0.5619], ["O", 0.3921, 0.228, 0.9415], ["O", 0.415, 0.0894, 0.6092], ["N", 0.7981, 0.5083, 0.8], ["O", 0.0036, 0.5658, 0.4942], ["O", 0.8042, 0.1916, 0.869], ["O", 0.6417, 0.632, 0.7544], ["O", 0.0368, 0.7656, 0.5686], ["Zr", 0.7562, 0.3127, 0.9239], ["Zr", 0.0411, 0.4943, 0.6376], ["O", 0.9214, 0.2739, 0.9522], ["Zr", 0.2429, 0.3226, 0.7095], ["O", 0.9604, 0.5897, 0.7398], ["O", 0.4759, 0.5706, 0.8796], ["O", 0.3042, 0.0061, 0.8778], ["Zn", 0.1339, 0.5937, 0.7231], ["Zr", 0.6136, 0.5462, 0.8197], ["O", 0.3585, 0.4285, 0.9808], ["N", 0.4033, 0.3266, 0.5819], ["O", 0.6965, 0.114, 0.9491], ["Zr", 0.0908, 0.8369, 0.8159], ["Zr", 0.406, 0.8936, 0.839], ["O", 0.6265, 0.8779, 0.6505], ["O", 0.7886, 0.7735, 0.4943], ["Zr", 0.7871, 0.2742, 0.6749], ["O", 0.4768, 0.4806, 0.4923], ["Zr", 0.5784, 0.7098, 0.9122], ["N", 0.1261, 0.1267, 0.4675], ["Zr", 0.2436, 0.1532, 0.9122], ["Zr", 0.7076, 0.5226, 0.6204], ["O", 0.5269, 0.5834, 0.6036], ["Zr", 0.352, 0.6602, 0.637], ["Zr", 0.7404, 0.8425, 0.8092], ["O", 0.2967, 0.2747, 0.4973], ["O", 0.0513, 0.771, 0.9481], ["Zr", 0.3778, 0.991, 0.665], ["N", 0.7967, 0.3375, 0.7364], ["O", 0.2997, 0.5969, 0.5711], ["O", 0.4399, 0.7563, 0.9566], ["O", 0.429, 0.7179, 0.7987], ["N", 0.8633, 0.3914, 0.4712], ["O", 0.1215, 0.9793, 0.6179], ["N", 0.2801, 0.9247, 0.7895], ["Zr", 0.9037, 0.9949, 0.7403], ["O", 0.9158, 0.8342, 0.7784], ["O", 0.9376, 0.2542, 0.5478], ["Zr", 0.7624, 0.9888, 0.641], ["O", 0.4711, 0.9086, 0.7215], ["O", 0.4323, 0.6812, 0.6965], ["O", 0.9172, 0.8966, 0.6717], ["O", 0.87, 0.4506, 0.6572], ["O", 0.6118, 0.6286, 0.9828], ["O", 0.3019, 0.2977, 0.8671], ["Zr", 0.4853, 0.342, 0.8831], ["Zr", 0.082, 0.1463, 0.6421], ["N", 0.16, 0.6413, 0.659], ["O", 0.8106, 0.9804, 0.5733], ["O", 0.7348, 0.371, 0.5688], ["O", 0.7567, 0.0893, 0.7001], ["O", 0.1628, 0.4951, 0.838], ["N", 0.8062, 0.9379, 0.8623], ["O", 0.9001, 0.1662, 0.6297], ["O", 0.3908, 0.3795, 0.6812], ["O", 0.6659, 0.1468, 0.617], ["O", 0.572, 0.3463, 0.9449], ["Zn", 0.0736, 0.1734, 0.524], ["O", 0.9726, 0.96, 0.4946], ["Zr", 0.8979, 0.4432, 0.5393], ["Zr", 0.9516, 0.0757, 0.8476], ["Zr", 0.2016, 0.8596, 0.9154], ["O", 0.7573, 0.7127, 0.9196], ["O", 0.3718, 0.8734, 0.4614], ["O", 0.1819, 0.1776, 0.5747], ["Zr", 0.9837, 0.5414, 0.8062], ["Zr", 0.163, 0.3119, 0.821], ["O", 0.7229, 0.1934, 0.4976], ["Zr", 0.6068, 0.7611, 0.7049], ["N", 0.1309, 0.1457, 0.9723], ["N", 0.1285, 0.3376, 0.6526], ["O", 0.2576, 0.1346, 0.6821], ["O", 0.1656, 0.6092, 0.9872], ["O", 0.9779, 0.6936, 0.8453]]}, "structure_after_r2scan": {"lattice_angstrom": [[10.88, 0.0, 0.0], [0.0, 10.88, 0.0], [0.0, 0.0, 30.289]], "sites_fractional": [["Si", 0.0296, 0.0158, 0.4469], ["Si", 0.2333, 0.2279, 0.4515], ["Si", 0.9721, 0.4846, 0.447], ["Si", 0.2758, 0.764, 0.4445], ["Si", 0.4638, 0.9856, 0.4533], ["Si", 0.7752, 0.2647, 0.4538], ["Si", 0.5271, 0.5202, 0.4456], ["Si", 0.7325, 0.7243, 0.4495], ["Si", 0.1286, 0.3784, 0.4083], ["Si", 0.3711, 0.1252, 0.4041], ["Si", 0.1287, 0.871, 0.4028], ["Si", 0.3829, 0.6236, 0.4017], ["Si", 0.6305, 0.3665, 0.4066], ["Si", 0.8789, 0.1247, 0.4067], ["Si", 0.6257, 0.8834, 0.4116], ["Si", 0.8711, 0.6254, 0.4019], ["Si", 0.0027, 0.2522, 0.3608], ["Si", 0.2501, 1.0, 0.3581], ["Si", 0.9997, 0.7498, 0.3587], ["Si", 0.25, 0.4997, 0.3599], ["Si", 0.5004, 0.2493, 0.3602], ["Si", 0.7499, 0.0013, 0.3618], ["Si", 0.5067, 0.757, 0.3602], ["Si", 0.7473, 0.4954, 0.3587], ["Si", 0.125, 0.125, 0.3143], ["Si", 0.375, 0.375, 0.3143], ["Si", 0.125, 0.625, 0.3143], ["Si", 0.375, 0.875, 0.3143], ["Si", 0.625, 0.125, 0.3143], ["Si", 0.875, 0.375, 0.3143], ["Si", 0.625, 0.625, 0.3143], ["Si", 0.875, 0.875, 0.3143], ["Si", 0.0, 0.0, 0.2694], ["Si", 0.25, 0.25, 0.2694], ["Si", 0.0, 0.5, 0.2694], ["Si", 0.25, 0.75, 0.2694], ["Si", 0.5, 0.0, 0.2694], ["Si", 0.75, 0.25, 0.2694], ["Si", 0.5, 0.5, 0.2694], ["Si", 0.75, 0.75, 0.2694], ["Si", 0.125, 0.375, 0.2245], ["Si", 0.375, 0.125, 0.2245], ["Si", 0.125, 0.875, 0.2245], ["Si", 0.375, 0.625, 0.2245], ["Si", 0.625, 0.375, 0.2245], ["Si", 0.875, 0.125, 0.2245], ["Si", 0.625, 0.875, 0.2245], ["Si", 0.875, 0.625, 0.2245], ["Si", 0.0, 0.25, 0.1796], ["Si", 0.25, 0.0, 0.1796], ["Si", 0.0, 0.75, 0.1796], ["Si", 0.25, 0.5, 0.1796], ["Si", 0.5, 0.25, 0.1796], ["Si", 0.75, 0.0, 0.1796], ["Si", 0.5, 0.75, 0.1796], ["Si", 0.75, 0.5, 0.1796], ["Si", 0.125, 0.125, 0.1347], ["Si", 0.375, 0.375, 0.1347], ["Si", 0.125, 0.625, 0.1347], ["Si", 0.375, 0.875, 0.1347], ["Si", 0.625, 0.125, 0.1347], ["Si", 0.875, 0.375, 0.1347], ["Si", 0.625, 0.625, 0.1347], ["Si", 0.875, 0.875, 0.1347], ["Si", 0.9973, 0.9969, 0.0896], ["Si", 0.247, 0.2509, 0.0891], ["Si", 0.9961, 0.4987, 0.0887], ["Si", 0.2481, 0.7559, 0.0929], ["Si", 0.4975, 0.006, 0.086], ["Si", 0.7471, 0.2497, 0.0869], ["Si", 0.5062, 0.4939, 0.0931], ["Si", 0.7514, 0.755, 0.0862], ["Si", 0.1115, 0.3649, 0.0435], ["Si", 0.3723, 0.1388, 0.04], ["Si", 0.1254, 0.8724, 0.0453], ["Si", 0.3744, 0.6223, 0.0558], ["Si", 0.6099, 0.3698, 0.0425], ["Si", 0.8762, 0.1193, 0.0424], ["Si", 0.6221, 0.8805, 0.0385], ["Si", 0.8768, 0.6232, 0.0402], ["Si", 0.0085, 0.223, 0.9928], ["Si", 0.2169, 0.0305, 0.0029], ["Si", 0.0526, 0.7059, 0.0017], ["Si", 0.2525, 0.4992, 0.0128], ["Si", 0.445, 0.2962, 0.9845], ["Si", 0.7544, 0.0073, 0.9909], ["Si", 0.5002, 0.7205, 0.0061], ["Si", 0.7195, 0.516, 0.0012], ["N", 0.675, 0.2959, 0.6448], ["Zr", 0.7948, 0.4968, 0.7369], ["Zr", 0.4812, 0.4468, 0.5554], ["O", 0.2214, 0.6996, 0.4891], ["Zr", 0.1625, 0.6054, 0.54], ["Zr", 0.6729, 0.0068, 0.8959], ["O", 0.016, 0.0919, 0.7074], ["N", 0.0912, 0.4411, 0.569], ["O", 0.8199, 0.0728, 0.7865], ["Zn", 0.4275, 0.2458, 0.7862], ["Zr", 0.3153, 0.5698, 0.8362], ["O", 0.5825, 0.171, 0.7802], ["O", 0.81, 0.9252, 0.949], ["O", 0.4672, 0.0498, 0.5027], ["N", 0.27, 0.7297, 0.8673], ["N", 0.0576, 0.8958, 0.8759], ["O", 0.0924, 0.1554, 0.867], ["O", 0.6272, 0.623, 0.4627], ["O", 0.5515, 0.8603, 0.893], ["Zr", 0.8926, 0.7861, 0.9055], ["Zr", 0.5946, 0.0208, 0.7436], ["O", 0.5442, 0.126, 0.8767], ["Zr", 0.3257, 0.751, 0.7456], ["Zr", 0.9262, 0.8259, 0.5345], ["O", 0.4431, 0.4109, 0.8127], ["O", 0.7155, 0.8633, 0.7396], ["N", 0.0467, 0.9827, 0.7884], ["O", 0.7658, 0.4559, 0.9551], ["Zr", 0.1915, 0.0178, 0.7479], ["O", 0.1787, 0.3956, 0.7501], ["Zr", 0.0977, 0.7976, 0.6527], ["O", 0.3466, 0.777, 0.6284], ["O", 0.1899, 0.6509, 0.7799], ["N", 0.2698, 0.182, 0.7679], ["Zr", 0.7695, 0.2687, 0.8097], ["N", 0.6589, 0.3543, 0.8634], ["Zr", 0.5048, 0.206, 0.6392], ["O", 0.2745, 0.9656, 0.9575], ["O", 0.7073, 0.584, 0.6812], ["O", 0.4912, 0.0791, 0.6887], ["Zr", 0.3514, 0.1321, 0.545], ["O", 0.9687, 0.3006, 0.8139], ["O", 0.8719, 0.5281, 0.5959], ["O", 0.6544, 0.677, 0.8495], ["Zn", 0.2197, 0.3227, 0.5891], ["N", 0.2068, 0.8528, 0.7035], ["O", 0.5702, 0.9123, 0.803], ["Zr", 0.7442, 0.1999, 0.5635], ["O", 0.3686, 0.2259, 0.9405], ["O", 0.4003, 0.0539, 0.6068], ["N", 0.7927, 0.4708, 0.8077], ["O", 0.0143, 0.554, 0.4961], ["O", 0.8033, 0.1533, 0.8732], ["O", 0.6642, 0.6308, 0.7633], ["O", 0.0604, 0.7307, 0.5724], ["Zr", 0.7468, 0.2913, 0.9274], ["Zr", 0.0376, 0.4644, 0.6349], ["O", 0.9199, 0.2654, 0.9521], ["Zr", 0.2509, 0.2845, 0.705], ["O", 0.9685, 0.5457, 0.7523], ["O", 0.4724, 0.5449, 0.8809], ["O", 0.3044, 0.9737, 0.8784], ["Zn", 0.1317, 0.5524, 0.7264], ["Zr", 0.6055, 0.5156, 0.824], ["O", 0.3547, 0.4225, 0.9833], ["N", 0.4147, 0.2864, 0.5801], ["O", 0.688, 0.1128, 0.9573], ["Zr", 0.0905, 0.8054, 0.816], ["Zr", 0.4074, 0.8641, 0.8402], ["O", 0.6532, 0.8268, 0.6507], ["O", 0.8015, 0.7496, 0.4972], ["Zr", 0.8178, 0.238, 0.6847], ["O", 0.4704, 0.4685, 0.492], ["Zr", 0.5758, 0.681, 0.9155], ["N", 0.1258, 0.1233, 0.4686], ["Zr", 0.2346, 0.1243, 0.9114], ["Zr", 0.7144, 0.4734, 0.6276], ["O", 0.5384, 0.5371, 0.6119], ["Zr", 0.3609, 0.6062, 0.6398], ["Zr", 0.7297, 0.7996, 0.8066], ["O", 0.2976, 0.263, 0.4991], ["O", 0.0378, 0.7641, 0.951], ["Zr", 0.3564, 0.9497, 0.6592], ["N", 0.7622, 0.3133, 0.7418], ["O", 0.3266, 0.5525, 0.5717], ["O", 0.4365, 0.742, 0.9578], ["O", 0.4306, 0.6803, 0.8003], ["N", 0.8717, 0.382, 0.4715], ["O", 0.1591, 0.9459, 0.6229], ["N", 0.2839, 0.8919, 0.7887], ["Zr", 0.9001, 0.9618, 0.74], ["O", 0.9115, 0.7986, 0.7793], ["O", 0.9209, 0.2487, 0.552], ["Zr", 0.7684, 0.9594, 0.6352], ["O", 0.468, 0.8672, 0.7171], ["O", 0.4376, 0.6354, 0.6997], ["O", 0.9313, 0.8686, 0.6704], ["O", 0.8824, 0.4186, 0.6725], ["O", 0.606, 0.6166, 0.9868], ["O", 0.3063, 0.2467, 0.8597], ["Zr", 0.4797, 0.295, 0.8842], ["Zr", 0.0808, 0.1118, 0.64], ["N", 0.1599, 0.5957, 0.6618], ["O", 0.8398, 0.9283, 0.5754], ["O", 0.6996, 0.3834, 0.5597], ["O", 0.7496, 0.0586, 0.6984], ["O", 0.1594, 0.456, 0.8393], ["N", 0.8046, 0.9028, 0.8588], ["O", 0.8956, 0.1272, 0.6293], ["O", 0.4051, 0.3317, 0.6759], ["O", 0.65, 0.0807, 0.6022], ["O", 0.56, 0.3227, 0.9464], ["Zn", 0.0546, 0.1625, 0.5239], ["O", 0.9824, 0.9527, 0.4945], ["Zr", 0.9129, 0.4317, 0.5383], ["Zr", 0.9467, 0.0451, 0.8453], ["Zr", 0.1989, 0.8338, 0.9162], ["O", 0.756, 0.6875, 0.9252], ["O", 0.3705, 0.8695, 0.4624], ["O", 0.1699, 0.1483, 0.5732], ["Zr", 0.9722, 0.5058, 0.8174], ["Zr", 0.1608, 0.277, 0.8172], ["O", 0.7209, 0.1912, 0.4984], ["Zr", 0.6092, 0.7304, 0.7048], ["N", 0.1239, 0.1308, 0.973], ["N", 0.1269, 0.3017, 0.6502], ["O", 0.2455, 0.0973, 0.6824], ["O", 0.1627, 0.6052, 0.9882], ["O", 0.97, 0.6657, 0.8524]]}, "definitions": "The barrier for holes is the channel's valence edge less the insulator's, and that for electrons is the insulator's conduction edge less the channel's. By our own rule, the glass's valence edge passes over one filled level for every 20 anions, which in oxides usually puts it 0.2 to 0.7 eV under the highest, and with nitrogen can put it further. Its conduction edge passes over up to as many empty levels that are spread over fewer than ten atoms.", "run_times": ["r²SCAN and HSE06 on the channel's crystal in our DFT code (8 atoms): 26 s on 16 vCPUs (Intel Xeon).", "melt, quench and vibrations of the glass with PET-MAD, 6 runs (109 atoms): 1,376 to 2,894 s each on 4 vCPUs (AMD EPYC, Intel Xeon).", "r²SCAN relaxation of the glass in our DFT code, 6 runs (109 atoms): 301 to 935 s each on 16 vCPUs (Intel Xeon).", "levels of the glass in our DFT code, once with HSE06 and twice with dielectric-dependent PBE0, 6 runs (109 atoms): 356 to 609 s each on 16 vCPUs (AMD EPYC, Intel Xeon).", "melt and quench of the insulator on the channel with PET-MAD, 10 runs (217 atoms): 584 to 1,209 s each on 16 vCPUs (AMD EPYC, Intel Xeon).", "r²SCAN relaxation of the stack in our DFT code, 10 runs (217 atoms): 123 to 539 s each on 16 vCPUs (Intel Xeon)."]}